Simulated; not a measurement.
{"formula": "TmAu3", "space_group": "Pmmn", "property": "relaxed structure and ground state", "method": {"name": "PBE0", "program": "our DFT code", "in_general": "The crystal is relaxed with density functional theory in our DFT code, a plane-wave PAW code, using PBE0, a hybrid functional with a quarter of exact exchange, with spin. DFT starts from a learned potential's guess (PET-MAD or PET-OMat) where that lies near the starting structure, and from the starting structure too where the guess goes far. A few collinear magnetic orders are tried wherever a moment survives, and the relaxation keeps the starting symmetry unless such an order lowers it. All this is at 0 K, for perfectly ordered crystals, without zero-point energy, spin–orbit coupling, a Hubbard U or long-range dispersion forces. Here r²SCAN relaxes each crystal first and searches its magnetic orders. PBE0 then relaxes it again on a coarser k-mesh, and its energy is corrected to the usual mesh by the change that r²SCAN shows between the two. In HSE06, where we tested it, that leaves an error of about 2 meV per atom in an insulator, and up to 20 in a metal. Where both functionals give a crystal no moments and a gap of over 0.15 eV, and r²SCAN shows that the coarser mesh displaces its structure, that is corrected in the same way.", "caveats": ["Holding 4f in the core can leave false steps in formation energy against La and Lu, which keep it in the valence. We haven't measured them in PBE0. A frozen 4f shell overstates the lanthanides' contraction. In our r²SCAN tests against measured cells, insulators' volumes were typically 2% too large with Pr or Nd and 1 to 2% too small with Dy to Tm, against 0.5% too large with Y, La or Lu.", "Our PAW files hold the 4f electrons of Tm in the core, as those of a trivalent ion, so its 4f moments and levels are left out unless a method treats that shell by name."]}, "notes": ["Tm is calculated as trivalent, with its 4f electrons held in the core, so their moment and levels are left out. Its PAW file is pslibrary's, regenerated by Quantum ESPRESSO 7.5's atomic code with an added f projector that was set by agreement with VASP.", "Holding 4f in the core can leave false steps in formation energy against La and Lu, which keep it in the valence. We haven't measured them in PBE0. A frozen 4f shell overstates the lanthanides' contraction. In our r²SCAN tests against measured cells, insulators' volumes were typically 2% too large with Pr or Nd and 1 to 2% too small with Dy to Tm, against 0.5% too large with Y, La or Lu.", "PBE0 began from r²SCAN's result, and ran on a coarser k-mesh. Its energy is corrected to the usual mesh by the change that r²SCAN shows between the two, which in a metal leaves it uncertain by 5 to 20 meV per atom."], "structure": {"origin_choice": 2, "cell": {"a": 4.977, "b": 6.09, "c": 5.083}, "sites": [["Tm", "2a", 0.25, 0.25, 0.1526], ["Au", "2b", 0.25, 0.75, 0.1622], ["Au", "4e", 0.25, 0.5069, 0.6577]], "relaxed_in": "PBE0", "starting_structure": "a calculated one from the Materials Project", "before_relaxation": {"space_group": "Pmmn", "origin_choice": 2, "cell": {"a": 4.958, "b": 6.078, "c": 5.097}, "sites": [["Tm", "2a", 0.25, 0.25, 0.1543], ["Au", "2b", 0.25, 0.75, 0.1644], ["Au", "4e", 0.25, 0.5051, 0.6612]]}}, "values": {"volume_Å3_per_atom": 19.26, "density_g_per_cm3": 16.38, "band_gap_eV": 0.0, "magnetic_order_without_4f_moments": "none"}, "notes_on_the_results": {"notes": ["Relaxed TmAu₃: space group Pmmn, 8 atoms in the primitive cell, 19.26 Å³ per atom, 16.38 g/cm³", "Neighbours: Tm has 12 Au (4 at 2.96, 2 at 3.01 and 6 at 3.05 Å) [anticuboctahedron]. Au1 has 8 Au (2 at 2.92, 2 at 2.96 and 4 at 3.08 Å) and 4 Tm (2 at 2.96 and 2 at 3.05 Å) [anticuboctahedron]. Au2 has 8 Au at 2.92 to 3.13 Å and 4 Tm (1 at 2.96, 1 at 3.01 and 2 at 3.05 Å) [anticuboctahedron].", "Formation energy: −0.739 eV per atom, from hcp Tm (space group P6_3/mmc, with weak antiferromagnetic 5d moments in PBE0) and fcc Au (space group Fm-3m).", "Magnetism: no moments. Tm's 4f moment is left out, since its 4f electrons are held in the core. No lower state with moments came from a search in r²SCAN.", "r²SCAN had relaxed the crystal to 19.16 Å³ per atom.", "Band gap (PBE0): none, so it is a metal."]}, "run_times": {"this_calculation": ["The learned potential PET-OMat, first guess at the structure, which DFT may not use (8 atoms): 9 s on 4 vCPUs (AMD EPYC).", "Our DFT code, r²SCAN single point, 7 runs (8 atoms): from 5 s (200 k-points, light settings) to 23 s (588 k-points) on 4 vCPUs, summing to 80 s.", "Our DFT code, r²SCAN relaxation, 2 runs (8 atoms, 5 steps): 9 s (240 k-points) and 11 s (588 k-points) on 16 vCPUs (AMD EPYC).", "Our DFT code, PBE0 relaxation (8 atoms, 72 k-points, 5 steps): 10 min on 16 vCPUs (Intel Xeon).", "Together these used 2.9 vCPU-hours."]}}